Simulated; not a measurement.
{"formula": "Zn2Ga2O5", "space_group": "R3m", "property": "elastic stiffness", "method": {"name": "r²SCAN, from the stresses under strains of about 1% with the atoms relaxed, at 0 K", "program": "dft", "known_error": "In our tests of r²SCAN on semiconductors and insulators without moments, the bulk modulus was typically 6% from the measured one (167 crystals), and the shear modulus 4%, mostly too high (57)."}, "notes": ["The constants are the independent ones, in Voigt's notation, with x along a and y in the plane of a and b.", "The first three moduli are a polycrystal's, as Hill's means of Reuss's and Voigt's bounds, and they give the sound speeds and the Debye temperature. The hydrostatic bulk modulus is a single crystal's, in the limit of zero pressure. The minimum conductivity is Cahill's estimate of what vibrations alone would carry in the same solid fully disordered, at high temperature, and isn't the crystal's.", "An elastically stable crystal can still have unstable vibrations.", "The remaining notes are on the crystal's structure and ground state.", "The gap of an oxide of Zn, Cd, In or tetravalent Sn in r²SCAN is often half the real one."], "structure": {"cell": {"a": 3.176, "c": 33.635}, "sites": [["Zn", "3a", 0, 0, 0], ["Zn", "3a", 0, 0, 0.1598], ["Ga", "3a", 0, 0, 0.4133], ["Ga", "3a", 0, 0, 0.5798], ["O", "3a", 0, 0, 0.08], ["O", "3a", 0, 0, 0.2183], ["O", "3a", 0, 0, 0.3538], ["O", "3a", 0, 0, 0.4728], ["O", "3a", 0, 0, 0.9415]], "relaxed_in": "r²SCAN", "starting_structure": "a calculated one from the Alexandria database"}, "values": {"bulk_modulus_GPa": 184, "shear_modulus_GPa": 53.0, "young_modulus_GPa": 145, "poisson_ratio": 0.37, "elastically_stable": true, "elastic_constants_GPa": {"C11": 261, "C12": 180, "C13": 116, "C33": 311, "C44": 51.2, "C14": 6.5}, "density_g_per_cm3": 5.94, "hydrostatic_bulk_modulus_GPa": 184, "bulk_modulus_bounds_GPa": [184, 184], "shear_modulus_bounds_GPa": [49.6, 56.5], "universal_anisotropy_index": 0.69, "bulk_over_shear_modulus": 3.47, "young_moduli_along_x_y_z_GPa": [129, 129, 250], "linear_compressibilities_along_x_y_z_per_TPa": [1.77, 1.77, 1.89], "longitudinal_sound_speed_km_per_s": 6.55, "transverse_sound_speed_km_per_s": 2.99, "mean_sound_speed_km_per_s": 3.37, "debye_temperature_K": 453, "minimum_lattice_thermal_conductivity_W_per_m_K": 1.4}, "ground_state": {"method": "r²SCAN", "program": "dft", "energy_above_hull_meV_per_atom": 89, "magnetic_order": "none"}, "run_times": {"this_property": ["r²SCAN relaxation in a fixed cell for the elastic constants, 4 runs (9 atoms, 196 k-points): from 12 s (4 steps) to 57 s (5 steps) on 4 vCPUs, summing to 2.2 min.", "r²SCAN relaxation in a fixed cell for the elastic constants (9 atoms, 196 k-points, 1 step): 3 s on 16 vCPUs (AMD EPYC).", "Together these used 9.5 vCPU-minutes."]}}